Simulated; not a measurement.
{"formula": "Tl2HgBe2Cl6", "space_group": "P-1", "property": "relaxed structure and formation energy", "method": {"name": "r²SCAN+rVV10", "program": "our DFT code"}, "notes": ["DFT took every step of the relaxation. No distortion of lower symmetry was looked for, except any that an order of spins or orbitals brings, so the crystal may be unstable against one.", "The values with spin–orbit coupling rest on a further run, with no atom moved. All the others leave it out. In our tests on six compounds, our DFT code and VASP differed by 0.01 eV per atom on average in the coupling's effect on the formation energy.", "The hull is built from a list of measured and predicted phases of these elements, in the same method. Most of those were relaxed by a learned potential and then loosely by DFT, which in a few left the potential's cell as it was.", "Without spin–orbit coupling, which lowers free atoms of Tl, Pb, Bi and Po, the cohesive energy is too high.", "A label such as Cl1 counts that element's sites, in the structure's order.", "Our list of phases has no other structure of this formula, so none was compared.", "Without spin–orbit coupling, the gap in r²SCAN+rVV10 of a halide of Tl or Pb is typically about 10% too narrow.", "With spin–orbit coupling a gap in r²SCAN+rVV10 is usually too narrow, so it needn't be nearer the real one than the gap without."], "caution": "Some of these results are doubtful; see the notes after them.", "structure": {"cell": {"a": 6.05, "b": 6.945, "c": 7.551, "alpha": 97.19, "beta": 80.74, "gamma": 76.65}, "sites": [["Tl", "2i", 0.3798, 0.7883, 0.2386], ["Hg", "1a", 0, 0, 0], ["Be", "2i", 0.1632, 0.3257, 0.4364], ["Cl", "2i", 0.2018, 0.1133, 0.59], ["Cl", "2i", 0.1834, 0.5889, 0.588], ["Cl", "2i", 0.3731, 0.2581, 0.1967]], "relaxed_in": "r²SCAN+rVV10", "before_relaxation": {"source": "a calculated one from the Alexandria database", "space_group": "P-1", "cell": {"a": 7.417, "b": 7.723, "c": 8.186, "alpha": 79.73, "beta": 70.98, "gamma": 62.04}, "sites": [["Tl", "2i", 0.3303, 0.7313, 0.2661], ["Hg", "1a", 0, 0, 0], ["Be", "2i", 0.2852, 0.2667, 0.4279], ["Cl", "2i", 0.2114, 0.0543, 0.5276], ["Cl", "2i", 0.2469, 0.4517, 0.5834], ["Cl", "2i", 0.3807, 0.3084, 0.1825]]}}, "values": {"formation_energy_eV_per_atom": -1.342, "energy_above_hull_meV_per_atom": 66, "cohesive_energy_eV_per_atom": 3.26, "band_gap_eV": 3.4, "gap_is_direct": false, "least_direct_gap_eV": 3.54, "density_g_per_cm3": 4.65, "volume_Å3_per_atom": 27.3, "magnetic_order": "none", "formation_energy_with_spin_orbit_eV_per_atom": -1.301, "band_gap_with_spin_orbit_eV": 3.14, "least_direct_gap_with_spin_orbit_eV": 3.28, "dimensions_of_bonding": 3, "is_polar": false, "nearest_neighbours_Å": {"Be–Cl": 1.97, "Tl–Cl": 3.12, "Tl–Hg": 3.33}, "neighbours": {"Tl": "7 Cl at 3.12 to 3.67 Å and 1 Hg at 3.33 Å [1 more Cl at 3.79 Å]", "Hg": "2 Tl at 3.33 Å (180° apart)", "Be": "4 Cl at 1.97 to 2.09 Å [BeCl₄ tetrahedron, angles 99 to 115°]", "Cl1": "1 Be at 1.98 Å and 3 Tl (1 at 3.12, 1 at 3.19 and 1 at 3.42 Å)", "Cl2": "2 Be at 2.07 and 2.09 Å (81° apart) and 1 Tl at 3.31 Å", "Cl3": "1 Be at 1.97 Å and 3 Tl (1 at 3.31, 1 at 3.33 and 1 at 3.67 Å)"}, "shortest_distances_of_other_pairs_Å": {"Be–Be": 2.7, "Tl–Be": 3.69}, "lowest_mixture_of_other_formulas": [{"formula": "TlBeCl3", "space_group": "C2/m", "share_of_atoms": 0.909, "formation_energy_eV_per_atom": -1.55, "structure_is_from": "OQMD"}, {"formula": "Hg", "share_of_atoms": 0.091}], "energy_above_that_mixture_meV_per_atom": 66, "lower_form_from_a_second_start": {"space_group": "P-1", "cell": {"a": 5.836, "b": 6.845, "c": 8.17, "alpha": 99.89, "beta": 71.82, "gamma": 81.69}, "sites": [["Tl", "2i", 0.424, 0.7743, 0.2265], ["Hg", "1c", 0, 0.5, 0], ["Be", "2i", 0.1716, 0.3207, 0.4413], ["Cl", "2i", 0.1832, 0.1271, 0.5953], ["Cl", "2i", 0.1827, 0.6057, 0.5695], ["Cl", "2i", 0.42, 0.2284, 0.2]]}}, "notes_on_the_results": {"notes": ["The crystal's relaxation moved far from the starting structure.", "Through its 7 Cl, Tl shares edges with 4 Tl and 3 Be, and corners with 4 Tl and 2 Be. Through its 4 Cl, Be shares edges with 3 Tl and 1 Be, and corners with 2 Tl. That count leaves out Hg.", "Started from a learned potential's guess instead, DFT relaxes the crystal into another form, with space group P-1 and 27.14 Å³ per atom, which is 6 meV per atom lower, and which the energy above the hull doesn't count.", "Neighbours in that form: Tl has 7 Cl (6 at 3.15 to 3.31 and 1 at 3.71 Å), 1 Hg at 3.37 Å and 1 Be at 3.71 Å [1 more Cl at 4.12 Å]. Hg has 2 Tl at 3.37 Å (180° apart). Be has 4 Cl at 1.98 to 2.09 Å [BeCl₄ tetrahedron, angles 97 to 114°]. Cl1 has 1 Be at 1.99 Å and 3 Tl (1 at 3.17, 1 at 3.28 and 1 at 3.30 Å). Cl2 has 2 Be at 2.07 and 2.09 Å (83° apart) and 1 Tl at 3.21 Å. Cl3 has 1 Be at 1.98 Å and 3 Tl (1 at 3.15, 1 at 3.31 and 1 at 3.71 Å). The shortest Be–Be distance is 2.74 Å.", "The other values and the later notes are of the crystal, and not of that form.", "The formation energy is relative to hcp Tl, solid Hg, hcp Be and Cl₂ molecules.", "No moments survive from a start with parallel spins.", "The band gap is indirect, from a point near k = (0.33, 0.03, 0.14) to a point near k = (0.4, 0.45, −0.28). The least direct gap lies at a point near k = (0.47, 0.49, −0.29). Here k is in the reciprocal axes of the conventional cell."], "on_the_method": {"known_error": "On compounds with a large volume per atom in our tests, it missed measured formation enthalpies by 0.06 eV per atom and volumes by 1.7% on average. Its competing phases and elements may have used any of our builds. Put on one zero, their energies agreed within 0.13 meV per atom in nine of ten, but about one magnetic run in fifty ended in another state."}}, "run_times": {"relaxation_and_ground_state": ["The learned potential PET-MAD, first guess at the structure, which DFT may not use (11 atoms): 14 s on 4 vCPUs (AMD EPYC).", "Our DFT code, r²SCAN+rVV10 single point, 2 runs (11 atoms, spin-polarised): 8 s (3×3×3 k-mesh) and 18 s (32 k-points) on 16 vCPUs (Intel Xeon).", "Our DFT code, r²SCAN+rVV10 single point (11 atoms, 24 k-points): 13 s on 4 vCPUs (Intel Xeon).", "Our DFT code, r²SCAN+rVV10 relaxation, 8 runs (11 atoms): from 5 s (24 k-points, 2 steps) to 82 s (32 k-points, 28 steps) on 16 vCPUs (Intel Xeon), summing to 2.8 min.", "Our DFT code, r²SCAN+rVV10 single point with band energies, 3 runs (11 atoms, 36 k-points): from 6 s (bands at 151 k-points) to 15 s (bands at 53 k-points) on 16 vCPUs, summing to 35 s.", "Our DFT code, r²SCAN+rVV10+SOC single point with band energies, 2 runs (11 atoms, 24 k-points): 7 s (bands at 14 k-points) and 15 s (with a search for the band edges over many further k-points) on 16 vCPUs (Intel Xeon).", "Together these used 68 vCPU-minutes."]}}